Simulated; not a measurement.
{"formula": "Cs2HgGeCl6", "space_group": "Fm-3m", "property": "refractive index and optical absorption", "method": {"name": "r²SCAN+rVV10 by independent particles, moved to HSE06's gap, without excitons, local fields, phonons or spin–orbit coupling", "program": "dft", "known_error": "In our tests on 54 crystals with direct gaps over 1.2 eV, it missed the refractive index measured below the gap by 3% on average, while Abbe numbers were about a quarter too high, and absorption near the edge was often only half the measured."}, "notes": ["The onsets share the error of HSE06's gap. In our tests on 31 oxides and halides of Zn, Cd, Ga, In, Ge, Sn or Sb, HSE06's gap was nearly always narrower than the measured one, by 0.55 eV on average.", "Coordinates of k are in the reciprocal axes of the conventional cell."], "caution": "The crystal's structure or ground state is in some doubt; see the notes after the results.", "structure": {"cell": {"a": 10.511}, "sites": [["Cs", "8c", 0.25, 0.25, 0.25], ["Hg", "4a", 0, 0, 0], ["Ge", "4b", 0.5, 0.5, 0.5], ["Cl", "24e", 0.2531, 0, 0]], "relaxed_in": "r²SCAN+rVV10", "starting_structure": "a calculated one from the Alexandria database"}, "values": {"refractive_index_at_long_wavelengths": 2.23, "electronic_permittivity": 4.99, "refractive_index_at_589_nm": 3.08, "abbe_number": null, "onset_of_direct_absorption_at_1_per_μm_eV": 2.27, "onset_above_band_gap_eV": 1.01, "onset_of_direct_absorption_at_10_per_μm_eV": 2.27, "direct_absorption_at_589_nm_per_μm": 0, "efficiency_of_an_ideal_solar_cell_0.5_μm_thick_by_direct_absorption_percent": 8.0}, "ground_state": {"method": "r²SCAN+rVV10", "program": "dft", "energy_above_hull_meV_per_atom": 29, "magnetic_order": "none"}, "notes_on_the_results": {"notes": ["Every transition is moved up by 0.59 eV, which makes the least direct gap 2.27 eV, as in HSE06. The band gap in HSE06 is 1.26 eV, and without phonons nothing is absorbed between the two.", "The transition across r²SCAN+rVV10's least direct gap, at a point near k = (0.71, 0.54, 0.25), is allowed: its Kane energy 2|p|²/m is 2.85 eV, as a mean over polarisations.", "Up to 9 eV, the mean ε₂, smoothed by 0.1 eV, has peaks of 11 at 2.4 eV, 4.7 at 4.9 eV and 2.8 at 6.3 eV.", "The index doesn't rise from 656 nm to 486, where it is 2.68 and 1.56, so it has no Abbe number.", "Sunlight (AM1.5G) offers 36.9 mA/cm² above the band gap of 1.26 eV, of which a film 500 nm thick on a mirror, with no reflection at its front, absorbs 9.4 by direct transitions. With only the radiative loss of a perfect absorber with that gap, a film's efficiency would be 8.0%. With so indirect a gap a real film also absorbs with a phonon's help, as silicon does, and could be far more efficient.", "The remaining notes are on the crystal's structure and ground state.", "At its size, the gap in r²SCAN+rVV10 is typically 20 to 40% too narrow, by our tests, and can be under half the real one."]}, "run_times": {"this_property": ["HSE06 single point with band energies (10 atoms, 4×4×4 k-mesh, bands at 1 k-point): 10 s on 16 vCPUs (AMD EPYC).", "r²SCAN+rVV10 single point with independent-particle optics (10 atoms, 4×4×4 k-mesh, 99 bands, k·p interpolation between the k-points): 40 s on 4 vCPUs (Intel Xeon).", "r²SCAN+rVV10 single point with independent-particle optics (10 atoms, 4×4×4 k-mesh, 1 k-point for the optics, 19 empty bands): 31 s on 4 vCPUs (Intel Xeon).", "Together these used 7.4 vCPU-minutes."]}}